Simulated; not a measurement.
{"formula": "Ga2O3", "space_group": "C2/m", "property": "point defect", "of": {"defect": "Er on Ga's site", "site": ["Ga", "4i", 0.3413, 0, 0.1855]}, "method": {"name": "HSE06 supercell at one k-point, with the atoms relaxed from where r²SCAN left them after a search in PBEsol, and corrected for its size, with r²SCAN's changes of energy in a larger supercell of 160 atoms, with the 4f electrons of Er held in the core, as many as Er³⁺ has", "program": "VASP 6.6.1, with our DFT code for the band gap and the permittivities, and pydefect 0.10.1 for the correction", "known_error": "This sort of defect wasn't checked systematically, but donors' levels deeper than 0.1 eV were 0.3 eV from measured ones on average, and anion vacancies' 0.5 eV; any level at which the 4f shell of Er gains or loses an electron is missing, and so is any charge that needs one; those tests had no larger supercell and no relaxation in the hybrid. This method failed a later check on impurities of many sorts, though it would have passed without the cases in Ge. It missed 11 of 52 measured levels, and we allowed at most a fifth. With each missed one put at a band edge, it was off by 17% of the gap on average, and a guess of mid-gap by 24%. That leaves out 54 more, which it hadn't settled or hadn't been run for. Of the 33 in hosts other than Ge it missed 2, and was off by 9%, against that guess's 24%."}, "notes": ["An electron that might trap itself beside it wasn't sought. An element's sites are numbered in the order in which the structure lists them.", "The remaining notes are on the crystal's structure and ground state.", "The gap in r²SCAN is typically 20 to 30% too narrow, by our tests."], "caution": "Some of these results are doubtful; see the notes after them.", "values": {"stable_charges": null, "transition_levels": null}, "structure": {"cell": {"a": 12.255, "b": 3.039, "c": 5.808, "beta": 103.81}, "sites": [["Ga", "4i", 0.0905, 0, 0.2948], ["Ga", "4i", 0.3413, 0, 0.1855], ["O", "4i", 0.1642, 0, 0.6092], ["O", "4i", 0.1733, 0, 0.0635], ["O", "4i", 0.4963, 0, 0.7562]], "relaxed_in": "r²SCAN", "starting_structure": "a measured one from the Crystallography Open Database"}, "ground_state": {"method": "r²SCAN", "program": "our DFT code", "energy_above_hull_meV_per_atom": 0, "magnetic_order": "none"}, "notes_on_the_results": {"notes": ["Charges from +2 to −2 were calculated, in a supercell of 80 atoms whose images lie 9.5 Å apart. There, at one mean-value k-point, away from Γ, VASP relaxed 60 defect structures with PBEsol, and then, with r²SCAN, the best at each charge that the defect held. A relaxation stops, often at its first step in the second functional, once it is predicted to gain under 4 meV more in the first or 8 meV in the second, and that gain is counted. One that runs out of steps may have up to 50 meV left. The size correction (after Kumagai and Oba) uses a static permittivity of 10.0 to 12.4 by axis. Each of two sites of Ga had its own search through the charges. The numbers here are for the site Ga2, on which the defect costs least in r²SCAN, to within 0.1 eV, in mid-gap.", "VASP then relaxed the perfect cell and three of the defect's structures in HSE06, on the same lattice. The perfect cell's atoms moved by up to 0.01 Å, which gained 0.03 eV, and the defect's structures were given the same moves beforehand. The valence-band top is the perfect cell's highest level, moved by r²SCAN's step from its k-point to the true top. The gap of 4.21 eV is HSE06's by our DFT code on r²SCAN's structure, plus the 0.03 eV by which relaxing widened it at the cell's k-point.", "With r²SCAN, VASP also relaxed the states that are stable or nearly so in a larger supercell, of 160 atoms whose images lie 12.2 Å apart, and corrected them likewise. That changed their energies by −0.02 eV at +1 and −0.03 eV at 0. HSE06 wasn't run in that cell, and its energies at those charges are given the same changes.", "Its levels in HSE06 aren't settled, since the study in r²SCAN, with self-interaction taken out, traps a hole on it, and the hybrid binds it less than that study does, and by under 0.6 eV if at all, starting from a structure from that study.", "Counting from the valence-band top, the study from r²SCAN's energies, in HSE06's gap of 4.18 eV on r²SCAN's structure, has (+1/0) at 0.66 eV. That study's energy at a charge of +1 isn't plain r²SCAN's, whose self-interaction tends to spread a carrier. The trapped hole's energy is taken from its orbital, as calculated in the same structure without that carrier. Not all of that study's levels are settled.", "These further numbers aren't settled. By HSE06's own states, at +2, +1 and 0, (+1/0) lies 0.23 eV above the valence-band top.", "This defect has settled charges or levels only in r²SCAN, so no other functional confirms them. The defect wasn't calculated in DD-RSH-CAM.", "Across a series of dopants on Ga's site in this crystal, r²SCAN and HSE06 agree on the trend of the levels that both give as values. Among 8 dopants, 25 pairs of those levels have the same charges and lie at least 5% of the gap apart in some functional, and both put 25 of these pairs in the same order. That leaves out any level that one of them doesn't settle, on which they may agree less. On whether a dopant can turn positive, negative, both or neither anywhere in the gap, they agree for 9 of the 10 whose stable charges both give. DD-RSH-CAM has too few of those levels to be compared."]}, "run_times": {"this_property": ["Our DFT code, r²SCAN single point (10 atoms, 96 k-points): 14 s on 4 vCPUs (Intel Xeon).", "Our DFT code, HSE06 single point with band energies (10 atoms, 72 k-points, bands at 5 k-points): 32 s on 16 vCPUs (Intel Xeon).", "Our DFT code, r²SCAN single point with band energies (10 atoms, 200 k-points, bands at 4 k-points): 5 s on 4 vCPUs (Intel Xeon).", "Our DFT code, r²SCAN DFPT Γ-point phonons, permittivity and Born charges with their ground state (10 atoms, 96 k-points, further k-points of its own for the field's response): 20 s on 16 vCPUs (Intel Xeon).", "pydefect, finite-size charge corrections, 66 runs: 2 to 4 s each on 4 vCPUs, summing to 2.9 min.", "Its runs, timed or not, include those on the perfect crystal, and the semilocal search for the defect's structures."]}}